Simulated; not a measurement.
{"material": "amorphous SiO₂/largely crystalline HfO₂ with an oxide layer of 50% Be and 50% Ga", "family": "dipole layers between amorphous silica and largely crystalline hafnia", "design": {"dopant": "Be", "codopant": "Ga", "share": 50}, "added_cations_1e14_per_cm2": {"Be": 3.63, "Ga": 3.63}, "method": "Learned potentials made this structure. NEP89 quenched the two films, and PET-MAD relaxed them, and then, with every mass set to 25 u, melted the middle of the stack at 5000 K, held it at 3200 K for 4.5 ps, cooled it to 1400 K in 9 ps and then to 100 K, and relaxed it. r²SCAN at 500 eV (PAW, Γ point, dipole correction) then relaxed it for up to 12 steps, towards 0.12 eV/Å. Atoms tagged 0 stayed where the potentials put them, and those tagged 2 moved as one body. The undoped stacks' and crystalline oxides' values were calculated beforehand in the DFT code, with the same PAW files. A threshold shift is the vacuum step of a blank, which is the same stack with a layer of HfO₂, less this stack's.", "check_against_measurements": "This method missed its check: for six elements, differences between mean shifts were 0.32 V off, where 0.25 was allowed and predicting no change gives 0.44. That supports a large change's direction, and not its size. The other quantities are unchecked. No measured shift was compared for Be. No measured shift was compared for Ga.", "limits": "There is no silicon channel, gate metal or fixed charge, and the layer was put at the interface by hand. The potentials have no explicit long-range electrostatics. PET-MAD's energies favour large dipoles more than r²SCAN's do, so it probably exaggerates differences between layers. The slab's free faces can set its gap. The melt's height is fixed by an assumed volume for each oxide, which the added thickness mostly repeats.", "note": "This is one small glass. Its step scatters from glass to glass by 0.6 to 1.2 V, depending on the layer, so only the mean of many is a prediction. A state's shares are as the DFT code divides it among the atoms, and another division would give other shares.", "zero_of_the_shifts": "The blank only adds HfO₂ to HfO₂, which should shift nothing, yet its vacuum step lies 0.26 ± 0.05 V from that of the stack with no layer, for an unknown cause. So the zero of these shifts is unsure by about that much, and those from the blank were mostly more negative than the measured ones.", "threshold_shift_of_all_cells_V": {"mean": 0.03, "standard_error": 0.076, "cells": 126, "mean_from_the_stack_with_no_layer": 0.293}, "r2SCAN": {"vacuum_step_hafnia_less_silica_eV": -2.089, "slab_gap_eV": 3.28, "highest_filled_state_shares": {"O": 0.94, "Si": 0.04, "Hf": 0.0, "Be": 0.01, "Ga": 0.0}, "lowest_empty_state_shares": {"O": 0.43, "Si": 0.0, "Hf": 0.55, "Be": 0.0, "Ga": 0.02}, "threshold_shift_V": 1.341, "largest_force_left_eV_per_angstrom": 0.08, "dopants": {"Be": {"effective_coordination_number": 3.33, "oxygen_bond_angstrom": 1.592, "share_of_its_oxygens_on_Si": 0.4, "share_of_its_oxygens_on_Hf": 0.4}, "Ga": {"effective_coordination_number": 3.95, "oxygen_bond_angstrom": 1.855, "share_of_its_oxygens_on_Si": 0.19, "share_of_its_oxygens_on_Hf": 0.88}}, "Si_O_Si_bridges": 44, "oxygens_on_one_Si": 8, "O_O_bonds": 0}, "structure_from_the_learned_potentials": {"cell_angstrom": [10.5, 10.5, 28.0], "elements": "O Si Si O Si Si O O O O O O O O Si Si O Si O O Si O Si O O O O O O O O O Si Si Si Si O Si O O O O O O O O O Si Si Si O O Si O Si Si Si O O Si O Si O O O O O O O O Si O O O O Hf O Hf Hf O O Hf O O Hf O O O O O O O O O Hf O O O O Hf Hf O Hf Hf Hf O O Hf O Hf O O Hf Hf Hf O Hf O Hf Hf O Hf O O O O O O O O O O O O Hf O O Hf O O Hf Hf O O Be Ga O O O O O Ga Ga O Be Be O O O Be O Ga", "tags": "001111010100100111101010100001111000001110011111100001000101111000001001212112212111211222221112121212211222212222211212111111122121111222211212111111111111111111", "positions_angstrom": [[3.792, 8.636, 7.682], [7.759, 6.128, 5.948], [0.914, 1.86, 8.864], [9.247, 9.741, 9.403], [10.465, 8.707, 8.992], [2.104, 9.535, 11.085], [2.529, 9.743, 5.752], [4.074, 5.087, 9.869], [0.84, 8.974, 7.556], [9.753, 7.268, 9.047], [9.82, 1.981, 8.084], [0.315, 0.647, 6.064], [1.097, 8.711, 10.143], [5.934, 2.507, 5.658], [5.158, 8.145, 8.423], [8.118, 10.061, 10.582], [8.248, 3.401, 11.813], [3.451, 1.494, 9.507], [8.026, 8.806, 11.608], [5.305, 6.587, 8.04], [0.967, 1.454, 11.932], [7.894, 6.068, 7.56], [4.874, 5.237, 11.26], [7.062, 10.428, 5.612], [6.722, 2.829, 9.765], [6.581, 5.103, 5.5], [7.075, 1.338, 7.81], [5.059, 8.904, 5.375], [7.426, 7.683, 5.54], [5.016, 8.249, 10.021], [5.706, 8.784, 12.739], [6.695, 0.155, 10.004], [7.535, 4.013, 10.496], [0.003, 4.905, 6.087], [1.467, 10.311, 6.837], [2.9, 5.617, 5.882], [6.392, 8.9, 7.68], [5.436, 4.038, 5.966], [4.243, 4.11, 12.294], [4.577, 6.52, 12.173], [10.344, 2.134, 12.849], [0.161, 3.307, 5.934], [8.515, 2.015, 5.761], [6.449, 5.092, 11.005], [1.213, 10.373, 12.204], [2.292, 2.701, 9.286], [4.385, 2.017, 10.801], [8.775, 2.037, 12.472], [6.184, 1.427, 9.107], [7.073, 1.446, 6.192], [10.377, 5.223, 7.686], [4.625, 1.343, 8.39], [3.629, 8.592, 6.046], [8.68, 4.83, 9.684], [6.535, 8.962, 6.041], [9.963, 1.967, 6.464], [4.356, 5.309, 8.305], [2.302, 2.272, 12.329], [9.2, 5.596, 5.366], [3.884, 2.529, 12.247], [2.908, 0.118, 10.204], [7.248, 8.57, 13.075], [0.455, 1.492, 10.365], [1.372, 5.433, 5.414], [4.016, 4.548, 5.294], [2.956, 5.472, 7.507], [5.168, 4.098, 7.581], [2.117, 0.875, 7.911], [4.303, 6.581, 18.162], [3.246, 7.139, 5.474], [9.157, 5.873, 8.539], [8.642, 0.802, 11.477], [4.254, 7.562, 22.706], [4.556, 3.386, 16.207], [0.756, 10.376, 22.661], [1.026, 5.719, 14.945], [3.358, 9.543, 14.583], [0.756, 3.756, 21.171], [4.256, 9.008, 21.184], [9.77, 5.084, 14.341], [6.008, 5.171, 20.689], [9.303, 5.487, 18.518], [5.213, 9.608, 16.805], [0.66, 6.418, 18.81], [4.255, 3.755, 21.173], [7.706, 4.089, 19.033], [0.658, 9.233, 19.002], [6.008, 10.421, 20.699], [0.755, 5.122, 22.646], [7.753, 10.375, 22.66], [7.758, 5.123, 22.646], [2.506, 5.17, 20.69], [4.288, 9.272, 19.119], [4.255, 5.288, 14.795], [2.386, 0.07, 18.507], [7.753, 2.318, 22.702], [6.52, 5.537, 16.558], [7.753, 7.562, 22.704], [6.21, 1.131, 15.54], [6.005, 6.418, 22.276], [4.248, 0.445, 15.46], [4.254, 2.316, 22.704], [0.756, 9.01, 21.186], [0.755, 2.613, 16.716], [8.264, 0.436, 15.565], [2.506, 2.641, 20.888], [9.506, 7.895, 20.894], [7.755, 9.009, 21.185], [9.504, 10.422, 20.704], [0.524, 7.939, 17.078], [6.005, 7.895, 20.893], [2.505, 10.422, 20.701], [9.505, 6.416, 22.276], [9.504, 1.174, 22.285], [2.505, 6.417, 22.276], [1.935, 6.256, 16.705], [6.224, 5.44, 18.569], [0.755, 2.318, 22.7], [9.426, 10.461, 18.545], [6.005, 1.17, 22.283], [3.008, 8.588, 12.015], [2.518, 5.536, 18.505], [4.381, 1.258, 18.654], [2.176, 3.621, 18.057], [7.748, 0.825, 17.617], [1.891, 3.854, 15.329], [9.512, 6.52, 16.611], [9.504, 2.643, 20.89], [4.259, 10.374, 22.658], [7.892, 9.561, 14.225], [4.256, 5.121, 22.646], [2.337, 6.393, 13.563], [10.061, 3.94, 17.462], [2.424, 8.954, 17.255], [8.084, 5.766, 15.056], [9.506, 5.17, 20.688], [6.004, 2.642, 20.89], [7.754, 3.757, 21.171], [2.506, 7.896, 20.894], [4.429, 4.176, 19.04], [6.058, 10.493, 18.557], [2.505, 1.172, 22.284], [7.71, 6.665, 18.782], [0.755, 7.562, 22.705], [4.777, 8.14, 11.621], [2.32, 8.282, 13.797], [0.884, 7.904, 15.01], [4.618, 1.895, 13.592], [7.947, 1.788, 13.839], [7.71, 9.399, 19.144], [0.672, 1.226, 18.35], [6.291, 2.506, 14.312], [4.125, 8.264, 17.546], [2.776, 1.207, 16.672], [3.832, 5.914, 13.459], [3.429, 4.131, 15.395], [9.924, 1.499, 15.777], [6.709, 4.233, 14.534], [7.589, 7.09, 13.754], [5.538, 4.745, 15.558], [9.595, 9.456, 16.841], [3.912, 2.833, 17.845]]}, "structure_after_r2SCAN": {"cell_angstrom": [10.5, 10.5, 28.0], "elements": "O Si Si O Si Si O O O O O O O O Si Si O Si O O Si O Si O O O O O O O O O Si Si Si Si O Si O O O O O O O O O Si Si Si O O Si O Si Si Si O O Si O Si O O O O O O O O Si O O O O Hf O Hf Hf O O Hf O O Hf O O O O O O O O O Hf O O O O Hf Hf O Hf Hf Hf O O Hf O Hf O O Hf Hf Hf O Hf O Hf Hf O Hf O O O O O O O O O O O O Hf O O Hf O O Hf Hf O O Be Ga O O O O O Ga Ga O Be Be O O O Be O Ga", "tags": "001111010100100111101010100001111000001110011111100001000101111000001001212112212111211222221112121212211222212222211212111111122121111222211212111111111111111111", "positions_angstrom": [[3.792, 8.636, 7.682], [7.759, 6.128, 5.948], [0.89, 1.884, 8.841], [9.203, 9.78, 9.315], [10.422, 8.728, 8.958], [2.062, 9.606, 11.02], [2.529, 9.743, 5.752], [4.046, 5.091, 9.86], [0.84, 8.974, 7.556], [9.733, 7.281, 9.041], [9.82, 1.981, 8.084], [0.315, 0.647, 6.064], [1.021, 8.779, 10.136], [5.934, 2.507, 5.658], [5.158, 8.145, 8.423], [8.085, 10.125, 10.495], [8.219, 3.47, 11.759], [3.404, 1.535, 9.429], [7.98, 8.876, 11.514], [5.305, 6.587, 8.04], [0.921, 1.499, 11.907], [7.894, 6.068, 7.56], [4.836, 5.293, 11.248], [7.062, 10.428, 5.612], [6.67, 2.888, 9.738], [6.581, 5.103, 5.5], [7.075, 1.338, 7.81], [5.059, 8.904, 5.375], [7.426, 7.683, 5.54], [5.008, 8.285, 10.0], [5.616, 8.912, 12.642], [6.64, 0.203, 9.989], [7.484, 4.075, 10.462], [0.003, 4.905, 6.087], [1.467, 10.311, 6.837], [2.9, 5.617, 5.882], [6.392, 8.9, 7.68], [5.436, 4.038, 5.966], [4.227, 4.147, 12.261], [4.486, 6.607, 12.093], [10.282, 2.16, 12.813], [0.161, 3.307, 5.934], [8.515, 2.015, 5.761], [6.414, 5.166, 10.983], [1.192, 10.42, 12.189], [2.251, 2.753, 9.211], [4.314, 2.087, 10.72], [8.725, 2.097, 12.387], [6.16, 1.472, 9.086], [7.073, 1.446, 6.192], [10.377, 5.223, 7.686], [4.625, 1.343, 8.39], [3.629, 8.592, 6.046], [8.665, 4.844, 9.672], [6.535, 8.962, 6.041], [9.963, 1.967, 6.464], [4.356, 5.309, 8.305], [2.238, 2.349, 12.286], [9.2, 5.596, 5.366], [3.817, 2.595, 12.152], [2.871, 0.179, 10.163], [7.158, 8.703, 12.948], [0.439, 1.524, 10.342], [1.372, 5.433, 5.414], [4.016, 4.548, 5.294], [2.956, 5.472, 7.507], [5.168, 4.098, 7.581], [2.117, 0.875, 7.911], [4.185, 6.884, 17.938], [3.246, 7.139, 5.474], [9.157, 5.873, 8.539], [8.619, 0.866, 11.389], [4.121, 7.924, 22.437], [4.409, 3.607, 15.922], [0.623, 10.739, 22.392], [0.784, 5.954, 14.77], [3.242, 9.68, 14.466], [0.623, 4.119, 20.902], [4.123, 9.37, 20.915], [9.615, 5.148, 14.123], [5.875, 5.534, 20.42], [9.177, 5.762, 18.241], [5.137, 9.819, 16.578], [0.521, 6.717, 18.546], [4.122, 4.118, 20.904], [7.577, 4.429, 18.78], [0.531, 9.553, 18.758], [5.875, 10.784, 20.43], [0.622, 5.484, 22.377], [7.62, 10.738, 22.391], [7.625, 5.485, 22.377], [2.373, 5.532, 20.421], [4.139, 9.594, 18.859], [4.113, 5.59, 14.662], [2.274, 0.358, 18.246], [7.62, 2.68, 22.433], [6.389, 5.707, 16.32], [7.62, 7.925, 22.436], [6.101, 1.318, 15.458], [5.872, 6.78, 22.007], [4.133, 0.639, 15.229], [4.12, 2.678, 22.435], [0.623, 9.372, 20.917], [0.638, 2.863, 16.469], [8.158, 0.593, 15.413], [2.373, 3.004, 20.62], [9.373, 8.258, 20.625], [7.622, 9.371, 20.916], [9.371, 10.784, 20.435], [0.389, 8.218, 16.856], [5.872, 8.257, 20.624], [2.372, 10.785, 20.433], [9.372, 6.779, 22.007], [9.371, 1.537, 22.016], [2.372, 6.78, 22.007], [1.815, 6.52, 16.463], [6.095, 5.793, 18.309], [0.622, 2.68, 22.432], [9.327, 10.803, 18.308], [5.872, 1.533, 22.014], [2.993, 8.68, 11.926], [2.403, 5.822, 18.234], [4.271, 1.563, 18.381], [2.07, 3.901, 17.796], [7.662, 1.178, 17.437], [1.74, 4.125, 15.1], [9.44, 6.707, 16.292], [9.371, 3.005, 20.621], [4.126, 10.736, 22.389], [7.78, 9.701, 14.092], [4.123, 5.484, 22.377], [2.145, 6.598, 13.407], [9.939, 4.198, 17.202], [2.279, 9.191, 17.043], [7.956, 5.875, 14.835], [9.373, 5.532, 20.42], [5.87, 3.005, 20.621], [7.621, 4.12, 20.902], [2.373, 8.258, 20.625], [4.309, 4.488, 18.769], [5.951, 10.817, 18.276], [2.372, 1.535, 22.015], [7.612, 6.99, 18.43], [0.622, 7.925, 22.436], [4.7, 8.229, 11.552], [2.152, 8.491, 13.656], [0.69, 8.168, 14.803], [4.56, 1.914, 13.46], [7.84, 1.896, 13.725], [7.58, 9.719, 18.886], [0.574, 1.539, 18.136], [6.193, 2.646, 14.188], [3.996, 8.55, 17.299], [2.634, 1.418, 16.406], [3.65, 6.195, 13.355], [3.272, 4.408, 15.17], [9.811, 1.682, 15.628], [6.542, 4.386, 14.301], [7.499, 7.217, 13.576], [5.392, 4.94, 15.321], [9.422, 9.69, 16.646], [3.802, 3.131, 17.589]]}, "run_times": ["melt and quench of 2 cells with the learned potential PET-MAD, 64 runs (162 atoms): 2,162 to 5,181 s each on 4 vCPUs (AMD EPYC, Intel Xeon).", "r²SCAN relaxation, 127 runs (162 atoms): 99 to 544 s each on 16 vCPUs (AMD EPYC, Intel Xeon).", "HSE06 single point, 4 runs (162 atoms): 390 to 727 s each on 16 vCPUs (AMD EPYC, Intel Xeon)."]}